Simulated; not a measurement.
{"formula": "MnNiP6", "space_group": "C2/m", "property": "electric field gradients and quadrupole couplings", "method": {"name": "r²SCAN", "program": "our DFT code", "known_error": "In our tests on 74 crystals, none a known magnet or with a U, 83 quadrupole couplings lay typically 10% from the measured ones, but small ones can be far off, and in four salts with nearly degenerate d orbitals Fe's Mössbauer splittings were mostly 1.6 to 3 times too large."}, "notes": ["The gradients are for atoms at rest. Vzz is the tensor's principal value of largest size. A coupling is the size of eQVzz/h, for the isotope's tabulated quadrupole moment Q (Stone, IAEA, INDC(NDS)-0833, 2021). A site's number counts its element's sites in the structure's order.", "The gradient at Ni is less sure than the known error says. In our repeats of gradients over 0.3 × 10²¹ V/m² that passed our other checks, our DFT code's and VASP's sizes differed by over a quarter at 17 of 48 sites of Ni and 12 of 44 of Ir, against 4% of all others.", "At Ni, P1, P2, P3 and P4, a coarser mesh of k-points may change the gradient by up to a quarter, or by 0.04 × 10²¹ V/m² where it is small.", "The gradients are those of the magnetic state, whose order, uneven filling of the orbitals or slight distortion can give a site a gradient or an asymmetry that the structure's symmetry forbids. Where it makes a site's atoms differ, the largest is given. An NQR line leaves out the hyperfine field of that order, which would split it.", "The remaining notes are on the crystal's structure and ground state.", "r²SCAN can give a metal moments that are too large, or that the real one lacks, and can choose the wrong order."], "caution": "Some of these results are doubtful; see the notes after them.", "values": {"sites": {"Mn": {"Vzz_1e21_V_per_m2": -4.77, "asymmetry": 0.65, "Vzz_axis": "towards a neighbouring P", "isotope": "55Mn", "quadrupole_coupling_size_MHz": 38.0, "highest_NQR_line_MHz": 10.7}, "Ni": {"Vzz_1e21_V_per_m2": -2.47, "asymmetry": 0.53, "isotope": "61Ni", "quadrupole_coupling_size_MHz": 9.67, "highest_NQR_line_MHz": 5.06}, "P1": {"Vzz_1e21_V_per_m2": -2.88, "asymmetry": 0.96}, "P2": {"Vzz_1e21_V_per_m2": -7.84, "asymmetry": 0.73}, "P3": {"Vzz_1e21_V_per_m2": -6.48, "asymmetry": 0.55}, "P4": {"Vzz_1e21_V_per_m2": -6.49, "asymmetry": 0.48}}}, "structure": {"cell": {"a": 10.986, "b": 7.795, "c": 7.808, "beta": 134.45}, "sites": [["Mn", "4e", 0.25, 0.25, 0], ["Ni", "4f", 0.25, 0.25, 0.5], ["P", "4i", 0.149, 0, 0.5047], ["P", "4i", 0.1459, 0, 0.7904], ["P", "8j", 0.002, 0.3561, 0.6503], ["P", "8j", 0.1434, 0.1491, 0.1398]], "relaxed_in": "r²SCAN", "starting_structure": "a calculated one from the Alexandria database"}, "ground_state": {"method": "r²SCAN", "program": "our DFT code", "energy_above_hull_meV_per_atom": 41, "magnetic_order": "ferromagnetic"}, "notes_on_the_results": {"notes": ["By Löwdin's projections, Mn's d orbitals hold 6.03 electrons, and dxy + dx²−y² − (dxz + dyz)/2 − dz² is −0.22, with z along the axis of Vzz. These counts move charge from anions to cations, so they compare only between sites with like neighbours, and to about 0.03 electron. A positive imbalance makes Vzz more positive, but uneven p orbitals, which aren't counted, often outweigh it.", "Where the asymmetry is near 1, Vzz's sign and axis say little."]}, "run_times": {"this_property": ["Our DFT code, r²SCAN single point with electric field gradients, 2 runs (16 atoms, spin-polarised): 57 s (448 k-points) and 93 s (768 k-points) on 16 vCPUs (AMD EPYC).", "Our DFT code, r²SCAN single point (16 atoms, 480 k-points, spin-polarised): 80 s on 16 vCPUs (AMD EPYC).", "Together these used 61 vCPU-minutes."]}}